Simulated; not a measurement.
{"formula": "Pd5ZnAl4", "space_group": "P4/mmm", "property": "plasma frequency and Fermi velocity", "method": {"name": "r²SCAN", "program": "The DFT code and BoltzTraP2 26.3.1", "known_error": "In our tests on 28 metals, its plasma frequencies missed the measured ones by 13% in the median and were mostly too high, most of all in the magnets Fe and FeSn, at 1.7 and 2.6 times the measured."}, "notes": ["BoltzTraP2 interpolated the bands from 2384 irreducible k-points. The sums over the Fermi surface are at 300 K, without spin–orbit coupling. The plasma frequency is Drude's, unscreened. All electrons are taken to have one mean free path λ, which isn't calculated. Correlations that make electrons heavier are left out."], "structure": {"cell": {"a": 3.046, "c": 15.249}, "sites": [["Pd", "1a", 0, 0, 0], ["Pd", "2g", 0, 0, 0.2004], ["Pd", "2g", 0, 0, 0.3973], ["Zn", "1d", 0.5, 0.5, 0.5], ["Al", "2h", 0.5, 0.5, 0.1004], ["Al", "2h", 0.5, 0.5, 0.3017]], "relaxed_in": "r²SCAN", "starting_structure": "a calculated one from the Alexandria database"}, "values": {"plasma_frequency_eV": 7.43, "rms_fermi_velocity_1e5_m_per_s": 9.78, "resistivity_times_mean_free_path_1e-16_ohm_m2": 8.87, "lowest_plasma_frequency_eV": 7.17, "highest_plasma_frequency_eV": 7.55, "resistivity_times_mean_free_path_along_best_axis_1e-16_ohm_m2": 8.43, "resistivity_times_mean_free_path_along_worst_axis_1e-16_ohm_m2": 9.89}, "ground_state": {"method": "r²SCAN", "program": "dft", "energy_above_hull_meV_per_atom": 22, "magnetic_order": "none"}, "notes_on_the_results": {"notes": ["The plasma frequency is 7.55 eV in the ab plane and 7.17 along c, with a root mean square of 7.43. On their own k-mesh, these sums have 0.31 states per eV and atom at the Fermi level.", "The resistivity times λ is 8.43 × 10⁻¹⁶ Ω m² in the ab plane and 9.89 along c, with a harmonic mean of 8.87."]}, "run_times": {"this_property": ["r²SCAN single point with band energies (10 atoms, 324 k-points, bands at 63 k-points): 14 s on 4 vCPUs (AMD EPYC).", "r²SCAN single point with band energies, 9 runs (10 atoms, 324 k-points): from 8 s (bands at 144 k-points) to 20 s (bands at 1,192 k-points) on 16 vCPUs (AMD EPYC), summing to 2.0 min.", "BoltzTraP2, band interpolation and Boltzmann transport, 5 runs (10 atoms, 6 bands): from 11 s (63 irreducible k-points) to 50 s (2,384 irreducible k-points) on 4 vCPUs (AMD EPYC), summing to 1.7 min.", "Together these used 40 vCPU-minutes."]}}